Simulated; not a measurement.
{"formula": "InSiS3", "space_group": "C2/m", "property": "Seebeck coefficient against doping and temperature", "of": {"carriers": "electrons"}, "method": {"name": "Boltzmann equation at a constant relaxation time, on r²SCAN's bands with spin–orbit coupling and without rVV10", "program": "The DFT code and BoltzTraP2 26.3.1", "known_error": "In our only tests with gaps over 1 eV in r²SCAN, on three oxides and TiCoSb, whose gaps reach 2.2 eV, it fell short of all 14 measured coefficients, typically by a third. Our checks add no k-points between the lines that a note describes, so a value can occasionally be off by several times what they show, above all where many bands cross near an edge, as in a supercell."}, "notes": ["Each mass is that of one parabolic band with as many electrons and the same conductivity or Seebeck coefficient.", "While one sign of carrier conducts, the coefficient depends on how the relaxation time changes with energy, and not on its length. The second set of values has scattering in proportion to the density of states, which in doped crystals missed measurements by more, nearly always falling short, and sometimes had the wrong sign.", "Doping only moves the Fermi level in the static crystal's bands, which is crude at 10²¹ per cm³. Phonon drag and polarons are left out, and whether the crystal can be so doped or so heated isn't calculated.", "The remaining notes are on the crystal's structure and ground state.", "The gap in r²SCAN+rVV10 is typically 20 to 30% too narrow, by our tests."], "caution": "Some of these results are doubtful; see the notes after them.", "values": {"net_doping_per_cm3": [1e+18, 1e+19, 1e+20, 1e+21], "seebeck_coefficient_microvolt_per_K": {"300 K": [-507, -310, -128, -59], "600 K": [-615, -418, -232, -112], "900 K": [-698, -500, -309, -153]}, "seebeck_coefficient_with_scattering_by_density_of_states_microvolt_per_K": {"300 K": [-473, -278, -92, 30], "600 K": [-544, -346, -150, 1], "900 K": [-604, -406, -211, -53]}, "seebeck_coefficient_by_axis_microvolt_per_K": {"best conducting": {"300 K": [-508, -311, -127, -48], "600 K": [-607, -410, -222, -101], "900 K": [-688, -490, -298, -147]}, "second": {"300 K": [-508, -312, -138, -90], "600 K": [-652, -455, -273, -139], "900 K": [-733, -535, -342, -168]}, "third": {"300 K": [-466, -271, -131, -82], "600 K": [-648, -453, -281, -137], "900 K": [-732, -535, -342, -163]}}, "conductivity_over_relaxation_time_1e18_per_ohm_m_s": {"300 K": [0.057, 0.57, 5.5, 32], "600 K": [0.046, 0.46, 4.3, 28], "900 K": [0.034, 0.34, 3.3, 25]}, "conductivity_over_relaxation_time_by_axis_1e18_per_ohm_m_s": {"best conducting": {"300 K": [0.14, 1.4, 14, 69], "600 K": [0.11, 1.1, 10, 61], "900 K": [0.079, 0.79, 7.5, 54]}, "second": {"300 K": [0.023, 0.23, 2.2, 22], "600 K": [0.021, 0.21, 2.1, 19], "900 K": [0.019, 0.19, 1.9, 17]}, "third": {"300 K": [0.006, 0.057, 0.4, 5.2], "600 K": [0.0046, 0.046, 0.44, 4.4], "900 K": [0.0041, 0.041, 0.41, 3.8]}}, "undoped_seebeck_coefficient_microvolt_per_K": {"900 K": -669}, "undoped_seebeck_coefficient_with_scattering_by_density_of_states_microvolt_per_K": {"900 K": -967}, "undoped_seebeck_coefficient_by_axis_microvolt_per_K": {"best conducting": {"900 K": -706}, "second": {"900 K": -840}, "third": {"900 K": 131}}, "undoped_conductivity_over_relaxation_time_1e18_per_ohm_m_s": {"900 K": 0.00016}, "undoped_conductivity_over_relaxation_time_by_axis_1e18_per_ohm_m_s": {"best conducting": {"900 K": 0.00036}, "second": {"900 K": 8.2e-05}, "third": {"900 K": 3.4e-05}}, "undoped_carriers_of_each_sign_per_cm3": {"900 K": 3700000000000000.0}, "fermi_level_above_the_conduction_band_bottom_eV": {"300 K": [-0.09, -0.03, 0.06, 0.22], "600 K": [-0.24, -0.12, 0.01, 0.19], "900 K": [-0.43, -0.25, -0.07, 0.15]}, "conductivity_mass_in_electron_masses": {"300 K": [0.49, 0.49, 0.52, 0.87], "600 K": [0.61, 0.62, 0.65, 1.0], "900 K": [0.82, 0.83, 0.86, 1.1]}, "seebeck_mass_in_electron_masses": {"300 K": [1.1, 1.1, 1.1, 2.0], "600 K": [1.3, 1.3, 1.4, 2.1], "900 K": [1.6, 1.6, 1.7, 2.1]}, "highest_power_factor_over_relaxation_time_1e10_W_per_m_K2_s": {"300 K": 11, "600 K": 35, "900 K": 58}, "doping_at_that_power_factor_per_cm3": {"300 K": 1e+21, "600 K": 1e+21, "900 K": 1e+21}, "seebeck_coefficient_at_that_power_factor_microvolt_per_K": {"300 K": -59, "600 K": -112, "900 K": -153}, "with_a_coefficient_of_at_least_100_microvolt_per_K": {"highest_power_factor_over_relaxation_time_1e10_W_per_m_K2_s": {"300 K": 9.1}, "doping_at_that_power_factor_per_cm3": {"300 K": 7e+19}, "seebeck_coefficient_at_that_power_factor_microvolt_per_K": {"300 K": -152}}, "gap_of_these_bands_eV": 1.86}, "structure": {"cell": {"a": 11.987, "b": 3.532, "c": 10.344, "beta": 91.49}, "sites": [["In", "4i", 0.0937, 0, 0.082], ["Si", "4i", 0.3942, 0, 0.2956], ["S", "4i", 0.1464, 0, 0.5897], ["S", "4i", 0.3091, 0, 0.1141], ["S", "4i", 0.4303, 0, 0.7359]], "relaxed_in": "r²SCAN+rVV10", "starting_structure": "a calculated one from the Alexandria database"}, "ground_state": {"method": "r²SCAN+rVV10", "program": "dft", "energy_above_hull_meV_per_atom": 61, "magnetic_order": "none"}, "notes_on_the_results": {"notes": ["The bands have a gap of 1.86 eV, against a gap of 1.86 eV without spin–orbit coupling.", "Within 0.3 eV of their bottom, the conduction bands have minima at a point near k = (0.93, 0, 0.28) (2 valleys), at a point near k = (1, 0.31, −0.5) (2 valleys, 0.13 eV higher), at the zone-boundary point k = (1, 0, −0.5) (one valley, 0.17 eV higher) and at the zone-boundary point k = (1, 0, 0) (one valley, 0.29 eV higher). Here k is in the reciprocal axes of the conventional cell. Valleys with a barrier of under 15 meV between them count as one. Where two bands cross, the interpolation can make the crossing look like a valley.", "The sums count the calculated bands' states within 1.2 eV of the band edges, with BoltzTraP2's limit on the Fermi function's argument (fd._FD_XMAX) set to 60. For the second set, our script finds the mean squared velocity at each energy in bins of 0.005 meV, on up to eight randomly shifted k-meshes.", "BoltzTraP2 interpolated the bands from 1,720 k-points that symmetry leaves distinct, and misses further points near the edges by about 1 meV. The crystal's lattice planes lie up to 10.3 Å apart, so each k-point near a band edge was put on a line of 16 across the zone, at right angles to those planes. As a check, the sums were repeated with lines of half as many, and with a Fourier series that is smoother from one line to the next, each time with other random shifts. That changes the given tables of Seebeck coefficients and conductivities by 2% or less, with a coefficient's size taken as at least 86 μV/K and at most 500.", "The undoped values hang on the gap, and the coefficient above all on the assumption that electrons and holes have the same relaxation time. At 900 K they hold only for a perfect crystal, since a real one's defects can outnumber so few carriers. At 300 and 600 K so few carriers cross the gap that they aren't given.", "The values without an axis are for grains of all orientations side by side. In so low a symmetry the axes are the conductivity's principal ones, which are found anew at each doping and temperature. It can conduct under 5% as well along the third as it does at best, so the coefficient there is of little use.", "The highest power factor is sought among the dopings of 10¹⁷ to 10²¹ per cm³ that give the coefficient the carriers' own sign, and leave the Fermi level within 0.5 eV of the gap. At 300, 600 and 900 K it is still rising at one of those limits. At 300 K its coefficient is under 100 μV/K in size, so the carriers' own conduction of heat would leave a poor thermoelectric.", "The remaining notes are on the crystal's structure and ground state.", "The crystal lies 61 meV per atom above another structure of this formula, one built by analogy with a form of InSiTe₃, in space group P-31m."]}, "run_times": {"this_property": ["r²SCAN single point, 2 runs (10 atoms): 8 s (60 k-points) and 14 s (192 k-points) on 4 vCPUs (AMD EPYC).", "r²SCAN single point with band energies (10 atoms, 60 k-points, bands at 105 k-points): 8 s on 16 vCPUs (AMD EPYC).", "r²SCAN single point with band energies, 2 runs (10 atoms, 60 k-points): 9 s (bands at 44 k-points) and 11 s (bands at 33 k-points) on 4 vCPUs (AMD EPYC).", "r²SCAN+SOC single point with band energies, 3 runs (10 atoms, 60 k-points): from 9 s (bands at 60 k-points) to 53 s (bands at 262 k-points) on 16 vCPUs, summing to 76 s.", "r²SCAN+SOC single point with band energies, 6 runs (10 atoms, 60 k-points): from 23 s to 98 s (both of those: bands at 214 k-points) on 16 vCPUs (Intel Xeon), summing to 5.5 min.", "BoltzTraP2, band interpolation and Boltzmann transport, 3 runs (10 atoms, 8 bands): from 15 s (870 irreducible k-points) to 26 s (1,720 irreducible k-points) on 4 vCPUs (AMD EPYC), summing to 62 s.", "BoltzTraP2, band interpolation and search for valleys (10 atoms, 8 bands, 440 irreducible k-points): 4 s on 4 vCPUs (Intel Xeon).", "Together these used 2.0 vCPU-hours."]}}